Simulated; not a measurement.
{"formula": "Cs2HAsO4·2H2O", "space_group": "P2_1/c", "property": "phonon spectrum", "method": {"name": "harmonic phonons by finite displacements in r²SCAN", "program": "The DFT code for the forces and phonopy 4.13 for the interpolation, with our own scripts for the force constants and sums", "known_error": "In our tests of r²SCAN on insulators without moments, the highest optical frequency at Γ, without any longitudinal shift, was typically 1.3% from the measured one (91 crystals) and the entropy at 298 K 1.2% (62), with nine in ten within about 6 and 4%, but one soft polar mode was 30% too low."}, "notes": ["The force constants are from frozen waves at 8 distinct wavevectors, on a superlattice that is at least 15 Å across.", "The LO–TO splitting is from Born charges and ε∞ found by perturbation theory with r²SCAN.", "The optical frequencies at Γ are without the shift of the longitudinal modes.", "The sums over the modes are given whether or not the crystal survives to each temperature, and leave out anharmonicity and thermal expansion.", "An instability between the calculated wavevectors could be missed, as could a weak one to a uniform strain.", "The Debye temperature is that of a Debye spectrum with the same mean frequency, and can lie far from the usual one, which rests on the sound waves.", "The dispersion's lines are in the reciprocal axes of the conventional cell, and run from Γ up to the wave that doubles the primitive cell. A point with * is interpolated, which is least sure for the lowest branches, and can make a real mode imaginary. At ζ = 0 the longitudinal modes have their shift for that direction. Only the lowest and the highest modes are listed, and … stands for the rest.", "Wavevectors q are in the reciprocal axes of the conventional cell.", "The remaining notes are on the crystal's structure and ground state.", "The gap in r²SCAN is typically 20 to 30% too narrow, by our tests."], "structure": {"cell": {"a": 7.787, "b": 14.315, "c": 8.196, "beta": 118.1}, "sites": [["Cs", "4e", 0.2409, 0.2322, 0.2448], ["Cs", "4e", 0.2491, 0.5803, 0.7528], ["H", "4e", 0.1481, 0.0791, 0.454], ["H", "4e", 0.1829, 0.0264, 0.8792], ["H", "4e", 0.2758, 0.7359, 0.4866], ["H", "4e", 0.3212, 0.0287, 0.6223], ["H", "4e", 0.3544, 0.0772, 0.0488], ["As", "4e", 0.2463, 0.6405, 0.2398], ["O", "4e", 0.0744, 0.5763, 0.2558], ["O", "4e", 0.1481, 0.7174, 0.0647], ["O", "4e", 0.2167, 0.0831, 0.9562], ["O", "4e", 0.2856, 0.0861, 0.5472], ["O", "4e", 0.3672, 0.7058, 0.4452], ["O", "4e", 0.4247, 0.5768, 0.2355]], "relaxed_in": "r²SCAN", "starting_structure": "a measured one from the Crystallography Open Database"}, "values": {"has_imaginary_modes": false, "highest_frequency_cm-1": 3425, "optical_frequencies_at_gamma_cm-1": [24, 26, 34, 37, 38, 41, 41, 44, 46, 47, 49, 50, 51, 53, 54, 56, 56, 58, 60, 60, 62, 63, 65, 73, 78, 81, 81, 82, 84, 86, 88, 91, 95, 96, 98, 100, 105, 106, 114, 117, 121, 122, 122, 123, 128, 137, 137, 140, 143, 143, 160, 164, 171, 181, 194, 200, 202, 205, 206, 213, 213, 219, 222, 224, 226, 234, 241, 242, 263, 282, 283, 287, 296, 320, 328, 344, 349, 361, 365, 371, 376, 381, 381, 384, 386, 405, 407, 436, 440, 690, 690, 695, 697, 702, 702, 706, 706, 715, 716, 727, 728, 740, 745, 748, 751, 774, 779, 784, 787, 796, 802, 804, 805, 808, 808, 808, 808, 811, 815, 836, 840, 849, 860, 861, 862, 865, 866, 868, 870, 973, 973, 977, 984, 1276, 1276, 1280, 1282, 1671, 1671, 1673, 1674, 1683, 1685, 1692, 1692, 2691, 2691, 2757, 2778, 3299, 3299, 3302, 3304, 3309, 3311, 3311, 3324, 3345, 3349, 3352, 3352, 3381, 3381, 3409, 3423], "highest_longitudinal_frequency_at_gamma_cm-1": 3425, "frequencies_at_zone_boundary_cm-1": {"q = (0, 1/2, 0)": [14, 14, 22, 22, 33, 33, 38, 38, 40, 40, 44, 44, 47, 47, 52, 52, 54, 54, 55, 55, 56, 56, 60, 60, 62, 62, 77, 77, 82, 82, 86, 86, 92, 92, 93, 93, 100, 100, 103, 103, 107, 107, 118, 118, 122, 122, 127, 127, 137, 137, 143, 143, 152, 152, 169, 169, 191, 191, 202, 202, 203, 203, 215, 215, 221, 221, 226, 226, 236, 236, 256, 256, 282, 282, 292, 292, 326, 326, 346, 346, 363, 363, 378, 378, 379, 379, 392, 392, 406, 406, 438, 438, 691, 691, 696, 696, 703, 703, 706, 706, 715, 715, 728, 728, 745, 745, 750, 750, 776, 776, 786, 786, 804, 804, 805, 805, 808, 808, 809, 809, 814, 814, 839, 839, 862, 862, 862, 862, 866, 866, 873, 873, 973, 973, 984, 984, 1276, 1276, 1282, 1282, 1671, 1671, 1674, 1674, 1685, 1685, 1692, 1692, 2691, 2691, 2779, 2779, 3299, 3299, 3304, 3304, 3311, 3311, 3323, 3323, 3349, 3349, 3352, 3352, 3381, 3381, 3424, 3424], "q = (1/2, 0, 0)": [25, 26, 30, 32, 36, 38, 40, 42, 43, 43, 43, 44, 49, 49, 51, 52, 53, 55, 56, 59, 59, 59, 66, 66, 69, 71, 72, 74, 80, 80, 81, 83, 87, 88, 93, 94, 94, 95, 96, 97, 106, 107, 116, 117, 122, 124, 125, 125, 138, 138, 141, 141, 158, 161, 168, 171, 190, 192, 202, 203, 204, 204, 207, 210, 221, 222, 224, 225, 237, 240, 249, 260, 281, 284, 290, 291, 323, 324, 347, 348, 365, 365, 368, 375, 376, 383, 384, 388, 407, 419, 437, 440, 690, 694, 694, 699, 703, 703, 706, 708, 721, 724, 727, 729, 738, 738, 739, 743, 780, 784, 787, 792, 795, 797, 802, 803, 807, 807, 810, 810, 811, 816, 838, 843, 847, 848, 859, 861, 876, 876, 880, 880, 973, 973, 979, 980, 1276, 1277, 1280, 1280, 1671, 1671, 1677, 1678, 1683, 1683, 1688, 1688, 2697, 2697, 2761, 2762, 3299, 3300, 3304, 3306, 3308, 3313, 3316, 3322, 3351, 3352, 3365, 3368, 3385, 3394, 3398, 3409], "q = (0, 0, 1/2)": [28, 28, 34, 34, 38, 38, 41, 41, 44, 44, 44, 44, 49, 49, 53, 53, 53, 53, 55, 55, 62, 62, 65, 65, 66, 66, 71, 71, 83, 83, 84, 84, 88, 88, 91, 91, 93, 93, 100, 100, 110, 110, 116, 116, 124, 124, 127, 127, 137, 137, 142, 142, 156, 156, 165, 165, 194, 194, 201, 201, 204, 204, 208, 208, 220, 220, 224, 224, 242, 242, 250, 250, 288, 288, 289, 289, 332, 332, 333, 333, 365, 365, 377, 377, 385, 385, 390, 390, 422, 422, 425, 425, 692, 692, 696, 696, 708, 708, 711, 711, 725, 725, 735, 735, 739, 739, 748, 748, 781, 781, 789, 789, 796, 796, 798, 798, 805, 805, 809, 809, 827, 827, 835, 835, 857, 857, 858, 858, 867, 867, 875, 875, 976, 976, 977, 977, 1280, 1280, 1280, 1280, 1672, 1672, 1676, 1676, 1684, 1684, 1687, 1687, 2732, 2732, 2735, 2735, 3302, 3302, 3308, 3308, 3309, 3309, 3315, 3315, 3354, 3354, 3368, 3368, 3387, 3387, 3401, 3401], "q = (1/2, 1/2, 1/2)": [29, 29, 33, 33, 39, 39, 39, 39, 41, 41, 44, 44, 50, 50, 50, 50, 55, 55, 57, 57, 58, 58, 60, 60, 64, 64, 67, 67, 82, 82, 82, 82, 88, 88, 89, 89, 92, 92, 104, 104, 114, 114, 119, 119, 125, 125, 128, 128, 139, 139, 140, 140, 155, 155, 167, 167, 197, 197, 200, 200, 207, 207, 210, 210, 220, 220, 222, 222, 243, 243, 248, 248, 287, 287, 291, 291, 334, 334, 334, 334, 367, 367, 371, 371, 384, 384, 385, 385, 423, 423, 426, 426, 691, 691, 696, 696, 708, 708, 710, 710, 720, 720, 723, 723, 742, 742, 746, 746, 774, 774, 785, 785, 796, 796, 804, 804, 806, 806, 812, 812, 822, 822, 825, 825, 852, 852, 854, 854, 867, 867, 899, 899, 976, 976, 979, 979, 1278, 1278, 1279, 1279, 1671, 1671, 1674, 1674, 1682, 1682, 1695, 1695, 2734, 2734, 2747, 2747, 3302, 3302, 3304, 3304, 3311, 3311, 3313, 3313, 3347, 3347, 3353, 3353, 3381, 3381, 3413, 3413], "q = (0, 1/2, 1/2)": [29, 29, 31, 31, 38, 38, 40, 40, 42, 42, 43, 43, 51, 51, 51, 51, 57, 57, 58, 58, 60, 60, 64, 64, 67, 67, 70, 70, 84, 84, 84, 84, 88, 88, 90, 90, 96, 96, 98, 98, 111, 111, 114, 114, 124, 124, 124, 124, 140, 140, 140, 140, 160, 160, 161, 161, 197, 197, 200, 200, 204, 204, 205, 205, 222, 222, 223, 223, 244, 244, 247, 247, 288, 288, 289, 289, 331, 331, 334, 334, 366, 366, 373, 373, 387, 387, 390, 390, 423, 423, 424, 424, 692, 692, 696, 696, 708, 708, 711, 711, 725, 725, 735, 735, 743, 743, 743, 743, 781, 781, 789, 789, 796, 796, 798, 798, 805, 805, 810, 810, 828, 828, 832, 832, 856, 856, 858, 858, 870, 870, 873, 873, 977, 977, 977, 977, 1280, 1280, 1280, 1280, 1672, 1672, 1676, 1676, 1684, 1684, 1686, 1686, 2733, 2733, 2733, 2733, 3303, 3303, 3306, 3306, 3312, 3312, 3314, 3314, 3354, 3354, 3368, 3368, 3387, 3387, 3400, 3400], "q = (1/2, 1/2, 0)": [30, 30, 31, 31, 37, 37, 42, 42, 44, 44, 45, 45, 47, 47, 49, 49, 52, 52, 54, 54, 61, 61, 64, 64, 69, 69, 75, 75, 78, 78, 86, 86, 86, 86, 93, 93, 95, 95, 99, 99, 107, 107, 116, 116, 122, 122, 129, 129, 138, 138, 139, 139, 156, 156, 173, 173, 189, 189, 202, 202, 205, 205, 209, 209, 221, 221, 224, 224, 239, 239, 255, 255, 282, 282, 291, 291, 323, 323, 347, 347, 364, 364, 372, 372, 380, 380, 385, 385, 414, 414, 439, 439, 692, 692, 697, 697, 703, 703, 707, 707, 722, 722, 728, 728, 738, 738, 742, 742, 782, 782, 790, 790, 796, 796, 803, 803, 807, 807, 810, 810, 813, 813, 841, 841, 847, 847, 860, 860, 876, 876, 880, 880, 973, 973, 980, 980, 1277, 1277, 1280, 1280, 1671, 1671, 1678, 1678, 1683, 1683, 1688, 1688, 2696, 2696, 2762, 2762, 3300, 3300, 3305, 3305, 3308, 3308, 3320, 3320, 3351, 3351, 3366, 3366, 3388, 3388, 3405, 3405], "q = (1/2, 0, 1/2)": [33, 33, 34, 34, 40, 40, 41, 41, 43, 43, 45, 45, 47, 47, 51, 51, 53, 53, 54, 54, 56, 56, 59, 59, 66, 66, 69, 69, 81, 81, 83, 83, 88, 88, 89, 89, 91, 91, 104, 104, 113, 113, 117, 117, 126, 126, 129, 129, 136, 136, 143, 143, 153, 153, 168, 168, 198, 198, 200, 200, 204, 204, 210, 210, 220, 220, 225, 225, 237, 237, 251, 251, 287, 287, 293, 293, 331, 331, 337, 337, 365, 365, 374, 374, 381, 381, 386, 386, 423, 423, 425, 425, 691, 691, 697, 697, 708, 708, 711, 711, 720, 720, 723, 723, 742, 742, 746, 746, 774, 774, 785, 785, 796, 796, 803, 803, 806, 806, 811, 811, 822, 822, 825, 825, 853, 853, 854, 854, 867, 867, 899, 899, 976, 976, 979, 979, 1278, 1278, 1279, 1279, 1671, 1671, 1674, 1674, 1682, 1682, 1695, 1695, 2733, 2733, 2750, 2750, 3301, 3301, 3304, 3304, 3311, 3311, 3314, 3314, 3347, 3347, 3354, 3354, 3381, 3381, 3413, 3413]}, "dispersion_cm-1": {"(ζ, 0, 0)": {"ζ = 0": [0, 0, 0, 24, 26, 34, 37, 38, 41, 42, 44, 46, 47, 49, 51, 51, 53, 55, "…", 3381, 3381, 3382, 3409, 3425], "ζ = 1/4*": [16, 17, 26, 35, 37, 39, 39, 42, 42, 43, 44, 46, 47, 48, 49, "…", 3373, 3380, 3389, 3405, 3417], "ζ = 1/2": [25, 26, 30, 32, 36, 38, 40, 42, 43, 43, 43, 44, 49, 49, 51, "…", 3368, 3385, 3394, 3398, 3409]}, "(0, ζ, 0)": {"ζ = 0": [0, 0, 0, 24, 26, 35, 37, 38, 41, 41, 44, 46, 47, 49, 50, 51, 53, "…", 3351, 3351, 3381, 3381, 3423, 3425], "ζ = 1/4*": [7, 11, 20, 21, 26, 33, 36, 38, 40, 42, 45, 45, 46, 49, 51, "…", 3352, 3352, 3381, 3381, 3423, 3425], "ζ = 1/2": [14, 14, 21, 21, 33, 33, 38, 38, 40, 40, 44, 44, 47, 47, 52, 52, 54, 54, 55, 55, 56, 56, 60, 60, 62, 62, 77, 77, 82, 82, "…", 3323, 3323, 3349, 3349, 3352, 3352, 3381, 3381, 3424, 3424]}, "(0, 0, ζ)": {"ζ = 0": [0, 0, 0, 24, 26, 34, 37, 38, 41, 42, 44, 46, 47, 49, 51, 53, 53, "…", 3371, 3381, 3381, 3409, 3424], "ζ = 1/4*": [21, 21, 29, 32, 33, 34, 39, 41, 41, 43, 44, 47, 48, 48, 50, "…", 3371, 3381, 3384, 3406, 3414], "ζ = 1/2": [28, 28, 34, 34, 38, 38, 41, 41, 44, 44, 45, 45, 49, 49, 53, 53, 53, 53, 55, 55, 62, 62, 65, 65, 66, 66, 71, 71, 83, 83, "…", 3315, 3315, 3354, 3354, 3368, 3368, 3387, 3387, 3401, 3401]}}, "density_of_states": {"bin_width_cm-1": 200, "percent_of_modes": [35, 18, 2, 13, 13, 0, 2, 0, 5, 0, 0, 0, 0, 2, 0, 0, 8, 1]}, "mean_frequency_cm-1": 794, "mean_frequency_by_element_cm-1": {"Cs": 57, "H": 1671, "As": 309, "O": 390}, "debye_temperature_of_the_mean_frequency_K": 1524, "widest_gap_cm-1": 996, "branch_groups": [{"branches": 56, "range_cm-1": [0, 173], "kinetic_energy_percent": {"O": 45, "Cs": 43, "As": 11}}, {"branches": 12, "range_cm-1": [181, 226], "kinetic_energy_percent": {"O": 85}}, {"branches": 4, "range_cm-1": [233, 263], "kinetic_energy_percent": {"O": 86}}, {"branches": 4, "range_cm-1": [281, 299], "kinetic_energy_percent": {"O": 94}}, {"branches": 12, "range_cm-1": [320, 395], "kinetic_energy_percent": {"O": 82, "As": 15}}, {"branches": 4, "range_cm-1": [405, 440], "kinetic_energy_percent": {"O": 87, "As": 11}}, {"branches": 16, "range_cm-1": [689, 762], "kinetic_energy_percent": {"H": 68, "O": 27}}, {"branches": 24, "range_cm-1": [773, 905], "kinetic_energy_percent": {"H": 52, "O": 41}}, {"branches": 4, "range_cm-1": [973, 984], "kinetic_energy_percent": {"H": 97}}, {"branches": 4, "range_cm-1": [1276, 1282], "kinetic_energy_percent": {"H": 95}}, {"branches": 8, "range_cm-1": [1671, 1695], "kinetic_energy_percent": {"H": 95}}, {"branches": 4, "range_cm-1": [2691, 2780], "kinetic_energy_percent": {"H": 93}}, {"branches": 8, "range_cm-1": [3299, 3327], "kinetic_energy_percent": {"H": 95}}, {"branches": 8, "range_cm-1": [3345, 3425], "kinetic_energy_percent": {"H": 93}}], "zero_point_energy_meV_per_atom": 147.7, "vibrational_free_energy_meV_per_atom": {"50 K": 147, "100 K": 144, "200 K": 130, "298 K": 110, "600 K": 22, "1000 K": -141}, "vibrational_entropy_J_per_K_mol_atoms": {"50 K": 4.1, "100 K": 9.1, "200 K": 16.4, "298 K": 21.9, "600 K": 33.8, "1000 K": 44.1}, "isochoric_heat_capacity_J_per_K_mol_atoms": {"50 K": 5.5, "100 K": 8.9, "200 K": 12.5, "298 K": 14.9, "600 K": 19.0, "1000 K": 21.3}, "isochoric_specific_heat_at_298_K_J_per_g_K": 0.472, "mean_on_site_force_constant_N_per_m": {"Cs": 33, "H": 238, "As": 797, "O": 352}, "rms_displacement_along_one_axis_at_298_K_Å": {"Cs": 0.168, "H": 0.195, "As": 0.132, "O": 0.179}, "rms_displacement_along_one_axis_at_0_K_Å": {"Cs": 0.051, "H": 0.134, "As": 0.045, "O": 0.078}, "rms_displacement_by_axis_at_298_K_Å": {"Cs": {"a": 0.177, "b": 0.155, "c": 0.185}, "H": {"a": 0.197, "b": 0.191, "c": 0.209}, "As": {"a": 0.133, "b": 0.132, "c": 0.141}, "O": {"a": 0.172, "b": 0.18, "c": 0.198}}}, "ground_state": {"method": "r²SCAN", "program": "dft", "energy_above_hull_meV_per_atom": 0, "magnetic_order": "none"}, "notes_on_the_results": {"notes": ["The zone's boundary is listed only where a wave doubles the cell. The softest mode there has 60% of its kinetic energy on Cs, 22% on O and 17% on As, and moves the atoms mostly along a."]}, "run_times": {"this_property": ["r²SCAN single point, 382 runs: from 14 s (56 atoms, 24 k-points) to 1.7 min (112 atoms, 12 k-points) on 16 vCPUs, summing to 3.7 h.", "r²SCAN DFPT permittivity and Born charges with their ground state (56 atoms, 20 k-points, further k-points of its own for the field's response): 54 s on 16 vCPUs (AMD EPYC).", "phonopy, phonon spectrum and thermal properties from given force constants (56 atoms): 21 s on 4 vCPUs (AMD EPYC).", "phonopy, phonon density of states from given force constants (56 atoms): 8 s on 4 vCPUs (AMD EPYC).", "phonopy, phonon dispersion from given force constants (56 atoms): 2 s on 4 vCPUs (AMD EPYC).", "Together these used 59 vCPU-hours."]}}